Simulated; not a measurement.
{"formula": "Pt12Sn3Bi", "space_group": "P4/mmm", "property": "Mössbauer parameters", "of": {"nucleus": "119Sn"}, "method": {"name": "r²SCAN", "program": "dft", "known_error": "In our tests its isomer shifts missed 27 measured ones by 0.12 mm/s on average, and its splittings were typically a quarter off, and too large for tin(II)."}, "notes": ["The parameters are for atoms at rest. Velocities are for the γ ray of 23.87 keV. The splitting has the sign of eQVzz, for the excited level's tabulated quadrupole moment Q of −132 mb (Stone, IAEA, INDC(NDS)-0833, 2021). A site's number counts its element's sites in the structure's order.", "The isomer shift is against CaSnO₃ or SnO₂, from the density at the nucleus by a straight line that is fitted to the measured shifts of 27 sites. How well it ranks similar crystals hasn't been tested.", "Spin–orbit coupling is left out, which can move the gradients at and beside Pt, Sn and Bi. In our tests it moved some heavy elements' by next to nothing, and Bi's in Bi₂Se₃ by over half."], "caution": "Some of these results are doubtful; see the notes after them.", "values": {"sites": {"Sn1": {"isomer_shift_mm_per_s": 1.39, "quadrupole_splitting_mm_per_s": 0.03}, "Sn2": {"isomer_shift_mm_per_s": 1.36, "quadrupole_splitting_mm_per_s": 0.11, "Vzz_1e21_V_per_m2": -1.38, "asymmetry": 0, "Vzz_axis": "along c"}}, "mean_isomer_shift_mm_per_s": 1.37}, "structure": {"cell": {"a": 4.056, "c": 16.194}, "sites": [["Pt", "1a", 0, 0, 0], ["Pt", "1b", 0, 0, 0.5], ["Pt", "2g", 0, 0, 0.2471], ["Pt", "4i", 0, 0.5, 0.1235], ["Pt", "4i", 0, 0.5, 0.3679], ["Sn", "1c", 0.5, 0.5, 0], ["Sn", "2h", 0.5, 0.5, 0.245], ["Bi", "1d", 0.5, 0.5, 0.5]], "relaxed_in": "r²SCAN", "starting_structure": "a calculated one from the Alexandria database"}, "ground_state": {"method": "r²SCAN", "program": "dft", "energy_above_hull_meV_per_atom": 49, "magnetic_order": "none"}, "notes_on_the_results": {"notes": ["At Sn1, a coarser mesh of k-points changes the quadrupole splitting by 0.01 mm/s.", "So its gradient, in 10²¹ V/m², isn't given as a value: Vzz = −0.36 along c and η = 0.", "By Löwdin's projections, Sn1's valence shell holds 1.44 s and 2.56 p electrons, of which the p orbital along the axis of Vzz holds 0.85 electrons, and the two across it 0.86 each on average; Sn2's valence shell holds 1.43 s and 2.56 p electrons, of which the p orbital along the axis of Vzz holds 0.86 electrons, and the two across it 0.85 each on average. These counts move charge from anions to cations, so they compare only between sites with like neighbours, and to about 0.03 electron. In our tests an imbalance of under 0.2 electron followed the gradient poorly. In a few test crystals an s electron was worth about +3.6 mm/s of shift, and a p electron −0.4."]}, "run_times": {"this_property": ["r²SCAN single point with electric field gradients (16 atoms, 726 k-points): 24 s on 16 vCPUs (Intel Xeon).", "r²SCAN single point with electric field gradients (16 atoms, 324 k-points): 51 s on 4 vCPUs (Intel Xeon).", "r²SCAN single point (16 atoms, 768 k-points): 52 s on 16 vCPUs (Intel Xeon).", "Together these used 24 vCPU-minutes."]}}